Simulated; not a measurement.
{"formula": "BaPd6Ga4", "space_group": "P-6m2", "property": "electric field gradients and quadrupole couplings", "method": {"name": "r²SCAN", "program": "dft", "known_error": "In our tests on 74 crystals, 83 quadrupole couplings of various elements lay typically 10% from the measured ones, and within 25% four times in five, though small ones can be far off."}, "caution": "Some of these results are doubtful; see the notes after them.", "values": {"sites": null}, "structure": {"cell": {"a": 7.38, "c": 4.004}, "sites": [["Ba", "1a", 0, 0, 0], ["Pd", "3j", 0.5329, 0.4671, 0], ["Pd", "3k", 0.2042, 0.7958, 0.5], ["Ga", "1c", "1/3", "2/3", 0], ["Ga", "3k", 0.7945, 0.2055, 0.5]], "relaxed_in": "r²SCAN", "starting_structure": "a calculated one from the Alexandria database"}, "ground_state": {"method": "r²SCAN", "program": "dft", "energy_above_hull_meV_per_atom": 20, "magnetic_order": "none"}, "notes_on_the_results": {"notes": ["The gradients are for atoms at rest. Vzz is the tensor's principal value of largest size, in 10²¹ V/m², and η its asymmetry. C_Q is the size of eQVzz/h, for ⁶⁹Ga, which has spin 3/2 and Q = +171 mb (Stone, IAEA, INDC(NDS)-0833, 2021). A site's number counts its element's sites in the structure's order. None is given as a value, since a gradient at Ga didn't settle.", "The gradient at Ga1 didn't settle, since its Vzz of about −0.12 changes by 0.07 on a coarser mesh of k-points.", "At Ga2, Vzz = +3.98 at right angles to c and η = 0.66, so ⁶⁹Ga has C_Q = 16.4 MHz and its NQR line at 8.79 MHz.", "By Löwdin's projections, Ga2's p orbital along the axis of Vzz holds 0.65 electrons, and the two across it 0.73 each on average. These counts move charge from anions to cations, so they compare only between sites with like neighbours, and to about 0.03 electron. In our tests an imbalance of under 0.2 electron followed the gradient poorly.", "Vzz at other sites: Ba +0.23, Pd1 −2.12, Pd2 +4.76 (with η = 0.93, so of unsure sign). Vzz at Ba is unsure, since it changes much with the k-points.", "At another element's site that isn't called unsure, a coarser mesh of k-points may change the gradient by up to a quarter, or by 0.04 × 10²¹ V/m² where it is small."]}, "run_times": {"this_property": ["r²SCAN single point with electric field gradients (11 atoms, 1,296 k-points): 20 s on 16 vCPUs (AMD EPYC).", "r²SCAN single point with electric field gradients (11 atoms, 588 k-points): 33 s on 4 vCPUs (AMD EPYC).", "r²SCAN single point (11 atoms, 588 k-points): 48 s on 4 vCPUs (AMD EPYC).", "Together these used 11 vCPU-minutes."]}}